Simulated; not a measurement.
{"formula": "La6CP2Se3", "space_group": "C2/m", "property": "relaxed structure and formation energy", "method": {"name": "r²SCAN+rVV10", "program": "dft"}, "notes": ["A learned potential took the relaxation's first steps, and DFT finished it. No distortion of lower symmetry was looked for, except any that an order of spins or orbitals brings, so the crystal may be unstable against one.", "The hull is built from a list of measured and predicted phases of these elements, in the same method. Most of those were relaxed by a learned potential and then loosely by DFT, which in a few left the potential's cell as it was.", "The states at the Fermi level are averaged over about 0.1 eV.", "A label such as La1 counts that element's sites, in the structure's order.", "Our list of phases has no other structure of this formula, so none was compared."], "structure": {"cell": {"a": 18.541, "b": 4.184, "c": 8.576, "beta": 104.52}, "sites": [["La", "4i", 0.152, 0, 0.0841], ["La", "4i", 0.1688, 0, 0.5763], ["La", "4i", 0.4989, 0, 0.782], ["C", "2a", 0, 0, 0], ["P", "4i", 0.3344, 0, 0.667], ["Se", "2c", 0, 0, 0.5], ["Se", "4i", 0.3301, 0, 0.1644]], "relaxed_in": "r²SCAN+rVV10", "before_relaxation": {"source": "a calculated one from the Alexandria database", "space_group": "C2/m", "cell": {"a": 18.598, "b": 4.196, "c": 8.594, "beta": 104.54}, "sites": [["La", "4i", 0.1519, 0, 0.0844], ["La", "4i", 0.169, 0, 0.5758], ["La", "4i", 0.4987, 0, 0.7822], ["C", "2a", 0, 0, 0], ["P", "4i", 0.3345, 0, 0.6671], ["Se", "2c", 0, 0, 0.5], ["Se", "4i", 0.3302, 0, 0.1647]]}}, "values": {"formation_energy_eV_per_atom": -1.825, "energy_above_hull_meV_per_atom": 28, "cohesive_energy_eV_per_atom": 5.85, "band_gap_eV": 0.0, "states_at_fermi_level_per_eV_per_atom": 0.35, "unenhanced_sommerfeld_coefficient_mJ_per_K2_per_mol_of_atoms": 0.83, "density_g_per_cm3": 5.9, "volume_Å3_per_atom": 26.83, "magnetic_order": "none", "dimensions_of_bonding": 3, "is_polar": false, "nearest_neighbours_Å": {"La–C": 2.73, "La–P": 2.94, "La–Se": 3.03}, "neighbours": {"La1": "1 C at 2.73 Å, 2 P at 2.95 Å, 3 Se (2 at 3.06 and 1 at 3.20 Å) and 4 La (2 at 3.89 and 2 at 3.93 Å) [LaCP₂Se₃ octahedron, angles 82 to 96°]", "La2": "3 P (2 at 2.94 and 1 at 2.97 Å) and 3 Se (1 at 3.03 and 2 at 3.05 Å) [LaP₃Se₃ octahedron]", "La3": "2 C at 2.80 Å, 1 P at 2.96 Å, 3 Se (1 at 3.09 and 2 at 3.20 Å) and 5 La (1 at 3.73, 2 at 3.89 and 2 at 3.93 Å) [LaC₂PSe₃ octahedron, angles 82 to 97°]", "C": "6 La (2 at 2.73 and 4 at 2.80 Å)", "P": "6 La at 2.94 to 2.97 Å", "Se1": "6 La (2 at 3.03 and 4 at 3.20 Å)", "Se2": "6 La at 3.05 to 3.20 Å"}, "lowest_mixture_of_other_formulas": [{"formula": "La2PSe", "space_group": "R-3m", "share_of_atoms": 0.444, "formation_energy_eV_per_atom": -2.127, "structure_is_from": "Alexandria"}, {"formula": "La3PSe2", "space_group": "C2/m", "share_of_atoms": 0.333, "formation_energy_eV_per_atom": -2.187, "structure_is_by_analogy": true}, {"formula": "La2C2Se", "space_group": "C2/c", "share_of_atoms": 0.139, "formation_energy_eV_per_atom": -1.157, "structure_is_from": "Alexandria"}, {"formula": "La2C", "space_group": "R-3m", "share_of_atoms": 0.083, "formation_energy_eV_per_atom": -0.22, "structure_is_by_analogy": true}], "energy_above_that_mixture_meV_per_atom": 28}, "notes_on_the_results": {"notes": ["Through its 1 C, 2 P and 3 Se, La1 shares edges with 12 La, and corners with 6 La (La–C/P/Se–La 174 to 180°). Through its 3 P and 3 Se, La2 shares edges with 12 La, and corners with 6 La (La–P/Se–La 174 to 180°). Through its 2 C, 1 P and 3 Se, La3 shares edges with 12 La, and corners with 6 La (La–C/P/Se–La 176 to 180°).", "The formation energy is relative to double hcp La, graphite, black P (measured enthalpies usually start from red P or else from white P, which lies higher) and trigonal Se.", "No lower state came from starting with parallel spins."], "on_the_method": {"known_error": "On compounds with a large volume per atom in our tests, it missed measured formation enthalpies by 0.06 eV per atom and volumes by 1.7% on average. Its competing phases and elements may have used any of our builds. Put on one zero, their energies agreed within 0.13 meV per atom in nine of ten, but about one magnetic run in fifty ended in another state."}}, "run_times": {"relaxation_and_ground_state": ["The learned potential PET-MAD, first guess at the structure, which DFT may not use (12 atoms): 12 s on 4 vCPUs (Intel Xeon).", "r²SCAN+rVV10 single point (12 atoms, 36 k-points, spin-polarised): 23 s on 4 vCPUs (AMD EPYC).", "r²SCAN+rVV10 single point, 4 runs (12 atoms): from 5 s (108 k-points, light settings) to 17 s (288 k-points) on 16 vCPUs, summing to 49 s.", "r²SCAN+rVV10 relaxation (12 atoms, 135 k-points, 5 steps): 19 s on 16 vCPUs (AMD EPYC).", "r²SCAN+rVV10 single point with band energies (12 atoms, 160 k-points, bands at 225 k-points): 27 s on 16 vCPUs (AMD EPYC).", "Together these used 28 vCPU-minutes."]}}